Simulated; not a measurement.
{"formula": "CaBi2O4", "space_group": "C2/m", "property": "dielectric response", "method": {"name": "r²SCAN perturbation theory for the field, and r²SCAN+rVV10 finite displacements for the vibrations, at 0 K", "program": "dft", "known_error": "In our tests of r²SCAN on salts of Pb or Bi, without spin–orbit coupling, the static permittivity was typically 17% from the measured one and up to 68% (12 crystals), and no electronic permittivity under 10 was compared with a measurement."}, "notes": ["The indices and the reflectance, at normal incidence, hold well below the gap and above the vibrations, and the polarisability is by Clausius and Mossotti's relation. A single permittivity is a mean over directions, and the single index and the reflectance follow from the mean electronic permittivity. The principal indices are listed lowest first, and the birefringence is their spread.", "Tensors have x along a and y in the plane of a and b, and a Born tensor is that of the atom at its site's listed position, with a row for each direction of the field. An element's sites are numbered in the structure's order.", "The listed frequencies are harmonic, at Γ and transverse, with each degenerate set given once. Stability away from Γ wasn't calculated.", "The remaining notes are on the crystal's structure and ground state.", "Without spin–orbit coupling, a wide gap in r²SCAN+rVV10 of an oxide of Bi is typically within about 10% of the measured edge of absorption."], "values": {"static_permittivity": 26.2, "electronic_permittivity": 4.68, "ionic_permittivity": 21.5, "refractive_index": 2.16, "principal_refractive_indices": [1.944, 2.251, 2.281], "birefringence": 0.337, "reflectance_below_the_gap": 0.135, "electronic_polarisability_Å3_per_formula_unit": 15.6, "static_permittivity_tensor": [[17.0, 0, -15.8], [0, 27.8, 0], [-15.8, 0, 33.7]], "electronic_permittivity_tensor": [[3.98, 0, -0.47], [0, 5.2, 0], [-0.47, 0, 4.86]], "born_charges_e": [{"site": "Ca", "mean": 2.48, "tensor": [[3.38, 0, 0.45], [0, 2.32, 0], [0.47, 0, 1.74]]}, {"site": "Bi", "mean": 3.84, "tensor": [[2.19, 0, -1.13], [0, 4.84, 0], [-1.01, 0, 4.49]]}, {"site": "O1", "mean": -2.62, "tensor": [[-1.86, 0, 0.42], [0, -3.43, 0], [0.9, 0, -2.58]]}, {"site": "O2", "mean": -2.46, "tensor": [[-2.03, 0, 0.48], [0, -2.57, 0], [-0.13, 0, -2.78]]}], "infrared_active_frequencies_cm-1": [106, 116, 250, 260, 290, 338, 383, 405, 514], "permittivity_that_each_adds": [9.87, 2.96, 2.28, 4.34, 0.16, 1.22, 0.23, 0.24, 0.17], "other_optical_frequencies_cm-1": [64, 104, 137, 297, 341, 402, 414, 449, 479], "highest_polar_longitudinal_frequency_cm-1": 575}, "structure": {"cell": {"a": 11.121, "b": 3.51, "c": 6.598, "beta": 113.29}, "sites": [["Ca", "2a", 0, 0, 0], ["Bi", "4i", 0.2093, 0, 0.726], ["O", "4i", 0.1849, 0, 0.3251], ["O", "4i", 0.3677, 0, 0.0448]], "relaxed_in": "r²SCAN+rVV10", "starting_structure": "a calculated one from the Materials Project"}, "ground_state": {"method": "r²SCAN+rVV10", "program": "dft", "energy_above_hull_meV_per_atom": 24, "magnetic_order": "none"}, "notes_on_the_results": {"notes": ["Of the 21.5 that the ions add to the mean permittivity, 9.87 comes from the vibration at 106 cm⁻¹ (kinetic energy 46% O, 36% Ca and 18% Bi), 4.34 from that at 260 cm⁻¹ (65% O and 33% Ca) and 2.96 from that at 116 cm⁻¹ (58% Ca, 25% O and 17% Bi). The polar vibrations' mean frequency, weighted by what each adds and taken over inverse squares, is 132 cm⁻¹.", "The lowest optical vibration's kinetic energy is 98% Bi, and the highest one's 95% O.", "The structure's symmetry forbids piezoelectricity.", "The remaining notes are on the crystal's structure and ground state.", "The crystal's relaxation began in space group C2/m with 14 atoms in the primitive cell, and ended within 0.03 Å of a smaller cell in that group.", "The crystal lies 24 meV per atom above another structure of this formula, one from the Materials Project in space group C2/c."]}, "run_times": {"this_property": ["r²SCAN+rVV10 finite-difference Γ-point phonons with their ground state (7 atoms, 120 k-points): 33 s on 16 vCPUs (AMD EPYC).", "r²SCAN DFPT permittivity and Born charges with their ground state (7 atoms, 120 k-points, further k-points of its own for the field's response): 10 s on 16 vCPUs (AMD EPYC).", "Together these used 11 vCPU-minutes."]}}